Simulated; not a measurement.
{"film": "Mo3Si", "face": "Mo₃Si(110)", "precursor": "Mo((CH3)3CN)2(N(CH3)2)2", "co_reactants": ["SiH2I2"], "about": "A calculated cycle of thermal atomic layer deposition (ALD), in growth on one face of the film itself, so it says nothing of nucleation on another material. Its values are calculated, and use a measurement only where they say so. The precursor and the process may never have been tried, and volatility wasn't calculated. * marks an adsorbed species, (g) a gas and (s) a solid. Formulas show which atoms are joined, and no multiple bonds.", "caveat": "In rev-vdW-DF2's tests of this slab with Cl, CO and an adatom, a finer k-mesh than the energies' moved an energy of adsorption by up to 0.008 eV (0.5%), a wider cell (where the site was the same) by 0.005 eV (0.3%), and more held layers by 0.05 eV (3.1%), where the percentages are of those energies' mean size.", "series": ["Thermal ALD on Mo₃Si(110) with SiH2I2, in which the metal's precursor changes", "Thermal ALD on Mo₃Si(110) from Mo((CH3)3CN)2(N(CH3)2)2, in which the co-reactant changes", "Thermal ALD from Mo((CH3)3CN)2(N(CH3)2)2 and SiH2I2, in which the film or its face changes"], "conditions": "Mo((CH3)3CN)2(N(CH3)2)2 at 10 Pa for 2 s, then SiH2I2 at 100 Pa for 10 s, each followed by 5 s in vacuum.", "method": {"slab": "The slab was cut from the crystal at rev-vdW-DF2's lattice (a = 4.891 Å), and is 6.7 Å thick, with its lowest 44% of atoms held and Si outermost. In rev-vdW-DF2 it had the lowest surface energy of 15 endings of 5 low-index faces that aren't polar, each in its smallest cell, at chemical potentials midway between those of the film's equilibria with its two neighbouring solids.", "dft": "Plane-wave PAW DFT in our DFT code. Each adsorbed fragment and each step was calculated alone on a slab about 11 to 14 Å wide. Learned potentials proposed poses and paths, and rev-vdW-DF2 gave the structures and the adsorbates' harmonic vibrations. r²SCAN+rVV10, optB88-vdW and RPBE are single points on those. optB88-vdW is close kin to rev-vdW-DF2, so their agreement shows little. RPBE has no dispersion, and can leave a molecule unbound on those structures, which acts as a false barrier to its landing, so its kinetics means little for bulky precursors.", "network": "The steps were listed by rule: the loss of each ligand, the scissions of small fragments, chosen transfers of H and of ligands, and the ways to volatile products. A step outside that list may be faster. A metal complex or silane that any of our cycles doses is taken only in the pose in which it lands, even where a step makes it on the face. Some have a form that is lower by 0.2 to about 2 eV, so such a step can be far too slow. A larger ligand breaks down only by the one or two routes that a rough search with the learned potential PET-MAD found easiest, and takes H in one order. That choice matters: for one Ru precursor, adding other cycles' carbon fragments cut the growth 7 to 600 times, and the precursor's own deposition thousands of times.", "rates": "Harmonic transition-state theory, on the adsorbates' own modes less a saddle's lowest, with those under 50 cm⁻¹ raised to that, and ideal gases with their full entropy. There's no tunnelling, and equivalent paths count once. Diffusion and a molecule's landing in its adsorbed state are assumed to have no barrier. An atom joins or leaves a solid, with no barrier, as a bare adatom. On a flat face a lone one usually lies well above the solid, so the last ligand may leave more easily at a real step or island. A metal atom can also do so with one of the face's O, as at a kink, and in a further run with one halogen. Either can give etching, which may or may not be real. Where DFT's layers of a compound film's own elements, or of Al or Zn, gather into islands, atoms also pass straight between those and the solids, which can speed etching as well as growth, though a step's values are a lone adatom's. Other atoms first have to leave theirs.", "simulation": "Our own mean-field rate equations, with 15 sites a nm² and nothing fitted to measurements, ran from the clean face for up to 100 cycles. Residues can go on building up for thousands, so even a growth that isn't marked as still changing may later fall, or stop. By-products never return, one with a metal, Si or B but no C or H leaves no faster than its vapour pressure in that functional allows (where it isn't also a reactant, and the calculated solids and 100 Pa of O2 can make it up; RPBE's is often many powers of ten above the others', and can give false etching), and the face keeps its structure. In a cycle, residues stay on top and block the face, and a solid that their chemical potentials favour is only noted. The precursor was also run by itself, on the steps that all its cycles on this face share, and once more with its metal's carbides, nitrides, oxides and phosphides free to grow and one atomic layer of the film within reach. Any carbon of its own can also become graphite, with no barrier, in a third such run, and in no other. In those three its own O, and its N except on a nitride, are crowded as its other fragments are. No other solid has a surface of its own, so the model can miss the growth of an oxide that ends a real window. The cycles ended sooner only where they repeated exactly, or were very slow to integrate. Any others are marked as still changing if their deposit varied by over 5% plus 0.005 atoms a nm² in the last 30, unless they swing. A swing's mean can depend on the time steps. The metal and each calculated compound of the film's two elements can grow, with no barrier to nucleation or to mixing, though a bare metal atom reaches a compound only through its pure solid, and one atomic layer of the earlier film can react in each cycle, or in the whole of a reactant's run by itself. Many windows rest on that depth. Si or B that nothing takes up stays adsorbed, so its dose limits itself by assumption. Bare foreign adatoms that are under 1e-20 a site name no solid, unless the face also holds islands of them, or bare carbon chains.", "crowding": "A fragment's binding weakens as in DFT's layers of it, or of one with the same two or more atoms other than H, and steeply beyond the densest, which a small cell can make too sharp for a large ligand. Any other, and NH3, is raised by the layer's spreading pressure times its van der Waals footprint, and if it's volatile by at most its binding. Any attraction in DFT's layers is left out, unless single atoms gather into islands. A gas with a calculated vapour pressure counts as volatile above 1e-4 Pa, a sharp switch that can itself start or stop the growth. Only this cycle's own layers lend their curves, so another cycle on this face may crowd the same fragment differently. A molecule that may lie on top of the layer takes almost no room, so one that evaporates slowly can pile up past a layer. A metal complex's saddle is raised as its reactants are, and any other by the mean of its two sides. There are no hydrogen bonds between unlike species, so NH3 and H2O are hindered too much. In 5678 of our rev-vdW-DF2 calculations of a fragment or a saddle in a layer of another, made after this rule was chosen, the mean rise was 0.52 eV, and 0.80 eV by this rule, whose mean error was 0.50 eV (77% of the rises' mean size). 40% of those layers were of O, CO, Cl or F, and 75% on pure metals. A full layer can jam, since a step's products need their whole size in it, which can give a false lack of growth. Growth can be very sensitive to those sizes: making one residue 7% smaller cut one cycle's a hundredfold, and giving fragments that differ only in H their own sizes, in place of one, moved some onsets by over 200 K, in several functionals alike. The model also assumes that H crowds only H, that bare metal atoms crowd only each other, that a co-reactant's own O, N, halogen, Si, B, Al or Zn species crowd only each other (but for O beside a halide or oxide precursor), and that all the rest crowd each other. In DFT's layers those groups do crowd each other. The assumption stands in for a real layer's defects and for reactions on top of it, so the groups' amounts can add up to more than a real face holds. One further run has a single group. Where a layer was calculated in two cells, and its lone fragment binds more strongly in the wider one than in the narrower, that gain is left out, as is any smaller repulsion."}, "checks_against_measurements": ["This model missed our pass mark against published processes (70% of each outcome right, and temperatures within 50 K, better than guessing their median and 75% in order). So did an earlier version, whose cases guided its changes. It ran at its own doses, on flat faces, and is fitted to no case, but wasn't built blind to any. Growth counted, self-limited or not, at any temperature that the paper tried, unless one foreign solid stayed favoured. The figures are rev-vdW-DF2's. Its new cases are too few for a pass. Of 6 processes that grew the metal, it grew it in 3, but all of those are just old cases with one more dose. In 6 that grew an oxide or a nitride, it grew no metal, but nothing else either. For 7 precursors, its temperatures of decomposition were a mean 219 K from the published ones (42% of the absolute temperature; +162 K with its sign), or 120 K (23%; +40 K) if their carbon can become graphite, against 85 K for guessing their median. Many of the published ones are only upper bounds, and one is disputed. On the old cases, which are no test of the changes, it grew the metal in 19 of the 24 that did (RPBE in 4, and rev-vdW-DF2 in 2 if every adsorbate crowds every other), and wrongly in 3 of the 11 that didn't. It was off by 78 K (16%; +58 K) in 18 lowest reported temperatures of growth, against 47 K for guessing, and by 267 K (50%; +255 K) in 8 of decomposition, or 126 K (24%; +37 K) with graphite, against 86 K. Temperatures outside 50 to 650 °C count as those ends, and without graphite 9 of the 15 precursors didn't decompose below 650 °C. Most of the processes that grew the metal burn the ligands of Ru, Rh or Ir, and none confirms the model's growth from a chloride, or of a silicide or an aluminide.", "Against the tabulated enthalpies of 26 whole reactions of 12 precursors (halides, carbonyls and RuO₄), for each molecule of precursor, the mean absolute error was 1.57 eV (47% of the mean size) in rev-vdW-DF2, 1.59 (47%) in r²SCAN+rVV10, 1.94 (57%) in optB88-vdW and 1.76 (52%) in RPBE. Every one was too far uphill in every method, so the methods' spread doesn't show this error. VASP repeated three of them in all but RPBE, and was a further 0.05 to 0.36 eV uphill (2% to 13% of the error). In rev-vdW-DF2, 93 differences between them of over 0.3 eV (5.1 on average) were 15% off, and 95% had the right sign. So rev-vdW-DF2 missed our pass mark (0.5 eV and 15%). For 3 that burn two precursors' ligands, the mean absolute error was 5.53 eV (8.9% of the mean size) in rev-vdW-DF2, 4.46 (7.1%) in r²SCAN+rVV10, 5.67 (9.1%) in optB88-vdW and 4.88 (7.8%) in RPBE. So rev-vdW-DF2 missed our pass mark (the same).", "Against 15 barriers of small molecules on Ru, Rh, Ir and NiAl, derived from measurements (three are those of functionals that match molecular beams, one of them RPBE), the mean absolute error was 0.41 eV (46% of the mean size) in rev-vdW-DF2, 0.50 (55%) in r²SCAN+rVV10, 0.35 (39%) in optB88-vdW and 0.16 (18%) in RPBE. On average rev-vdW-DF2 put the 7 from the gas 0.56 eV (77%) too low, the 5 splittings on the surface 0.29 eV (31%) too low and the 3 recombinations 0.28 eV (22%) too high. In rev-vdW-DF2, 29 differences between them of over 0.2 eV (0.87 on average) were 58% off, and 86% had the right sign. So rev-vdW-DF2 missed our pass mark (0.2 eV and 25%, with differences under 50% off and 85% right in sign). RPBE met it. Trends between faces are barely tested. No measured case had a halogen, a precursor or a large ligand, or was on Mo or a silicide.", "Against 9 binding energies of H, O and small molecules on Ru, Rh and Ir, derived from measurements, the mean absolute error was 0.33 eV (29% of the mean size) in rev-vdW-DF2, 0.49 (43%) in r²SCAN+rVV10, 0.33 (29%) in optB88-vdW and 0.29 (25%) in RPBE. In rev-vdW-DF2, all of them were too strong. RPBE's error is mostly that of NH₃ and two alkanes, which it binds too weakly or not at all. In rev-vdW-DF2, 7 differences between them of over 0.2 eV (0.61 on average) were 25% off, and 100% had the right sign. So rev-vdW-DF2 missed our pass mark (0.2 eV and 25%, with differences under 50% off and 85% right in sign). Trends between faces are barely tested. No measured case had a halogen, a precursor or a large ligand, or was on Mo or a compound."], "this_network": {"fragments": 102, "steps": {"with a saddle": 150, "with no saddle on their lowest proposed path": 1, "with an estimated top": 3, "dropped, since a fragment of theirs falls apart by itself": 1}, "layers": 18}, "how_steps_are_given": "Each functional's list is the reaction energy and the barrier (electronic, in eV), and log10 of the rate constant per second at 200, 300 and 400 °C. All are for the bare face, and count from reactants that lie apart, so crowding changes them. A rate is the constant times each reactant's coverage, and a landing's is for one site at its dose's pressure. The bonds and the prefactor are rev-vdW-DF2's, and the prefactor goes with the electronic barrier at 300 °C. The lists of fastest steps rank only scissions, chosen transfers and desorption, and not additions or most other reverse steps, which may be faster.", "cycle": {"simulation": "rev-vdW-DF2's at 275 °C", "outcome": "self-limited growth, off the film's composition, with solid Si3N4 favoured; the precursor by itself deposits more if its residues can form MoN", "its last cycle's balance for each Mo atom, to two figures, without traces but with side reactions, which an endless supply of gas can make huge": "Mo((CH3)3CN)2(N(CH3)2)2(g) + 410 SiH2I2(g) → MoSi2(s) + 2 CH3C(CH2)CH3(g) + 2 SiI4(g) + 1.2 CH3NCH2(g) + 410 SiI2(g) + 1.7 HCN(g) + 410 H2(g) + 0.58 N2(g)", "route": "One closed route along that cycle's net flows, for one unit of MoSi2. Others run beside it, so its net reaction needn't be the balance.", "net": {"reaction": "Mo((CH3)3CN)2(N(CH3)2)2(g) + 4 SiH2I2(g) → MoSi2(s) + 2 CH3C(CH2)CH3(g) + 2 SiI4(g) + 2 CH3NCH2(g) + 6 H2(g) + N2(g)", "electronic energy, and free energy at 200, 300 and 400 °C with each gas at 1 bar, in eV": {"rev-vdW-DF2": [2.17, -3.49, -4.49, -5.5], "r²SCAN+rVV10": [2.64, -3.02, -4.02, -5.03], "optB88-vdW": [2.67, -2.99, -3.99, -5.0], "RPBE": [1.48, -4.18, -5.18, -6.19]}, "by_other_methods": {"about": "Enthalpy at 298 K, partly from measurement. The gases and the solid's free atoms are in each method, in Gaussians, with rev-vdW-DF2's vibrations. The atoms condense by their elements' measured enthalpies of sublimation (CRC Handbook, 2000), and a compound forms from its elements in rev-vdW-DF2. It has no spin–orbit coupling, whose lowering of a heavy atom would put deposition further downhill. No rate or simulation uses it. Against the tabulated enthalpies of 12 reductions of gaseous halides and oxides by H₂, the mean absolute error was 0.46 eV (20% of the mean size) in ωB97M-V, 0.55 (23%) in ωB97M(2) and 0.35 (15%) in CCSD(T). So ωB97M-V missed our pass mark (0.5 eV and 15%). On the 26 reactions by which the slabs' methods were checked, the mean absolute error was 0.72 eV (21% of the mean size) in ωB97M-V, 0.85 (25%) in ωB97M(2) and 0.32 (9.4%) in CCSD(T). On the 3 that burn ligands, the mean absolute error was 1.68 eV (2.7% of the mean size) in ωB97M-V, 1.68 (2.7%) in ωB97M(2) and 0.32 (2.1%) in CCSD(T) (on the 1 that gave a value). No scored case had Rh or Ir.", "enthalpy_at_25_°C_eV": {"ωB97M-V": 0.07}}}, "doses": [{"dose": "Mo((CH3)3CN)2(N(CH3)2)2", "sum": "Mo((CH3)3CN)2(N(CH3)2)2(g) + 2 Si* → MoSi2(s) + 2 CH3C(CH2)CH3(g) + 2 CH3NCH2(g) + 2 H2(g) + N2(g)", "steps": [{"step": "Mo((CH3)3CN)2(N(CH3)2)2(g) → Mo((CH3)3CN)2(N(CH3)2)2*", "rev-vdW-DF2": [-3.22, 0.0, 3.7, 3.6, 3.6], "r²SCAN+rVV10": [-3.54, 0.0, 3.7, 3.6, 3.6], "optB88-vdW": [-3.31, 0.0, 3.7, 3.6, 3.6], "RPBE": [0.46, 0.46, -12.9, -11.8, -11.1]}, {"step": "Mo((CH3)3CN)2(N(CH3)2)2* → Mo((CH3)3CN)2(N(CH3)2)* + N(CH3)2*", "rev-vdW-DF2": [-0.65, 4.1, 5.8, 6.9], "r²SCAN+rVV10": [-0.68, 1.03, 2.2, 4.1, 5.5], "optB88-vdW": [-0.58, 0.79, 4.8, 6.3, 7.3], "RPBE": [-1.28, 0.41, 8.8, 9.6, 10.1], "log10_prefactor": 13.2}, {"step": "Mo((CH3)3CN)2(N(CH3)2)* → Mo((CH3)3CN)2* + N(CH3)2*", "rev-vdW-DF2": [-0.57, 0.49, 7.8, 8.6, 9.2], "r²SCAN+rVV10": [-0.5, 0.5, 7.6, 8.5, 9.1], "optB88-vdW": [-0.53, 0.55, 7.1, 8.1, 8.8], "RPBE": [-0.55, 0.84, 4.0, 5.5, 6.6], "log10_prefactor": 12.9}, {"step": "Mo((CH3)3CN)2* → Mo(CH3C(CH2)(CH3)N)((CH3)3CN)* + H*", "rev-vdW-DF2": [0.49, 0.99, 3.2, 4.8, 6.0], "r²SCAN+rVV10": [0.48, 1.06, 2.5, 4.2, 5.5], "optB88-vdW": [0.67, 1.11, 2.0, 3.8, 5.1], "RPBE": [0.77, 1.13, 1.8, 3.6, 4.9], "log10_prefactor": 13.6}, {"step": "Mo(CH3C(CH2)(CH3)N)((CH3)3CN)* → Mo((CH3)3CN)* + CH3C(CH2)(CH3)N*", "rev-vdW-DF2": [0.03, 0.96, 3.1, 4.9, 6.2], "r²SCAN+rVV10": [0.0, 1.02, 2.4, 4.3, 5.7], "optB88-vdW": [0.05, 0.92, 3.5, 5.3, 6.5], "RPBE": [0.24, 0.92, 3.5, 5.3, 6.5], "log10_prefactor": 13.3}, {"step": "Mo((CH3)3CN)* → Mo(CH3C(CH2)(CH3)N)* + H*", "rev-vdW-DF2": [0.54, 0.83, 5.3, 6.7, 7.6], "r²SCAN+rVV10": [0.55, 0.92, 4.4, 5.9, 6.9], "optB88-vdW": [0.66, 0.88, 4.8, 6.2, 7.2], "RPBE": [0.84, 4.2, 5.6, 6.6], "log10_prefactor": 13.9}, {"step": "Mo(CH3C(CH2)(CH3)N)* → Mo* + CH3C(CH2)(CH3)N*", "rev-vdW-DF2": [0.16, 0.8, 4.2, 5.8, 6.9], "r²SCAN+rVV10": [0.3, 0.94, 2.7, 4.5, 5.8], "optB88-vdW": [0.12, 0.72, 5.0, 6.4, 7.4], "RPBE": [0.05, 0.74, 4.9, 6.3, 7.3], "log10_prefactor": 12.8}, {"step": "CH3C(CH2)(CH3)N* → CH3C(CH2)CH3* + N*", "times": "2", "rev-vdW-DF2": [1.01, 1.09, 2.9, 4.9, 6.3], "r²SCAN+rVV10": [1.1, 1.17, 2.0, 4.2, 5.7], "optB88-vdW": [0.9, 1.02, 3.6, 5.5, 6.8], "RPBE": [0.75, 0.87, 5.3, 6.9, 8.0], "log10_prefactor": 14.5}, {"step": "CH3C(CH2)CH3* → CH3C(CH2)CH3(g)", "times": "2", "rev-vdW-DF2": [0.59, 0.59, 10.5, 11.4, 12.1], "r²SCAN+rVV10": [0.65, 0.65, 9.9, 10.9, 11.6], "optB88-vdW": [0.66, 0.66, 9.9, 10.9, 11.6], "RPBE": [-0.22, 0.0, 13.0, 13.1, 13.1], "log10_prefactor": 16.7}, {"step": "N(CH3)2* → CH3NCH2* + H*", "times": "2", "rev-vdW-DF2": [0.37, 0.94, 4.1, 5.6, 6.6], "r²SCAN+rVV10": [0.41, 1.01, 3.3, 5.0, 6.1], "optB88-vdW": [0.44, 1.02, 3.2, 4.9, 6.1], "RPBE": [0.55, 1.06, 2.8, 4.6, 5.8], "log10_prefactor": 13.9}, {"step": "CH3NCH2* → CH3NCH2(g)", "times": "2", "rev-vdW-DF2": [1.68, 1.68, 1.1, 4.0, 6.1], "r²SCAN+rVV10": [1.74, 1.74, 0.4, 3.5, 5.6], "optB88-vdW": [1.66, 1.66, 1.2, 4.1, 6.2], "RPBE": [0.68, 0.68, 11.7, 12.8, 13.1], "log10_prefactor": 18.8}, {"step": "2 H* → H2*", "times": "2", "rev-vdW-DF2": [-0.2, 0.04, 13.0, 13.1, 13.1], "r²SCAN+rVV10": [-0.16, 0.1, 13.0, 13.1, 13.1], "optB88-vdW": [-0.27, 0.0, 13.0, 13.1, 13.1], "RPBE": [-0.3, 0.0, 13.0, 13.1, 13.1], "log10_prefactor": 13.4}, {"step": "H2* → H2(g)", "times": "2", "rev-vdW-DF2": [0.38, 0.38, 11.6, 12.2, 12.5], "r²SCAN+rVV10": [0.45, 0.45, 10.9, 11.5, 12.0], "optB88-vdW": [0.32, 0.32, 12.2, 12.6, 12.9], "RPBE": [0.16, 0.16, 13.0, 13.1, 13.1], "log10_prefactor": 15.5}, {"step": "2 N* → N2*", "rev-vdW-DF2": [0.1, 1.23, -0.1, 2.2, 3.8], "r²SCAN+rVV10": [0.01, 1.28, -0.7, 1.7, 3.4], "optB88-vdW": [0.12, 1.29, -0.7, 1.7, 3.4], "RPBE": [-0.29, 1.35, -1.4, 1.1, 2.9], "log10_prefactor": 13.0}, {"step": "N2* → N2(g)", "rev-vdW-DF2": [0.64, 0.64, 9.3, 10.3, 11.0], "r²SCAN+rVV10": [0.63, 0.63, 9.4, 10.4, 11.1], "optB88-vdW": [0.64, 0.64, 9.3, 10.3, 11.0], "RPBE": [0.2, 0.2, 13.0, 13.1, 13.1], "log10_prefactor": 15.9}, {"step": "Mo* → Mo(s)", "reaction_energy_eV": {"rev-vdW-DF2": -1.19, "r²SCAN+rVV10": -1.27, "optB88-vdW": -1.19, "RPBE": -1.09}}, {"step": "1/2 Mo(s) + Si* → 1/2 MoSi2(s)", "times": "2", "reaction_energy_eV": {"rev-vdW-DF2": -0.33, "r²SCAN+rVV10": -0.4, "optB88-vdW": -0.3, "RPBE": -0.4}}]}, {"dose": "SiH2I2", "sum": "4 SiH2I2(g) → 2 SiI4(g) + 4 H2(g) + 2 Si*", "steps": [{"step": "SiH2I2(g) → SiH2I2*", "times": "4", "rev-vdW-DF2": [-1.87, 0.0, 4.7, 4.6, 4.6], "r²SCAN+rVV10": [-1.96, 0.0, 4.7, 4.6, 4.6], "optB88-vdW": [-1.75, 0.0, 4.7, 4.6, 4.6], "RPBE": [-0.91, 0.0, 4.7, 4.6, 4.6]}, {"step": "SiH2I2* → SiHI2* + H*, with no saddle by assumption", "times": "4", "note": "Many starts of SiH2I2* fell apart as they relaxed on the learned potential PET-MAD, so the simulation lets it split and rejoin with no saddle, beside any path that has one. DFT didn't test that.", "reaction_energy_eV": {"rev-vdW-DF2": -0.21, "r²SCAN+rVV10": -0.08, "optB88-vdW": -0.24, "RPBE": 0.09}}, {"step": "SiHI2* → SiI2* + H*", "times": "2", "rev-vdW-DF2": [0.18, 0.62, 6.8, 7.9, 8.6], "r²SCAN+rVV10": [0.27, 0.54, 7.6, 8.6, 9.2], "optB88-vdW": [0.28, 0.69, 6.1, 7.3, 8.1], "RPBE": [0.33, 0.47, 8.4, 9.2, 9.8], "log10_prefactor": 13.4}, {"step": "SiHI2* → SiHI* + I*", "times": "2", "rev-vdW-DF2": [-0.04, 0.2, 10.7, 11.1, 11.3], "r²SCAN+rVV10": [-0.07, 0.22, 10.5, 10.9, 11.2], "optB88-vdW": [-0.02, 0.21, 10.6, 11.0, 11.3], "RPBE": [-0.07, 0.23, 10.4, 10.8, 11.1], "log10_prefactor": 12.8}, {"step": "SiHI* → SiH* + I*", "times": "2", "rev-vdW-DF2": [-0.19, 0.06, 12.1, 12.2, 12.3], "r²SCAN+rVV10": [-0.25, 0.09, 11.9, 12.0, 12.1], "optB88-vdW": [-0.15, 0.08, 12.0, 12.1, 12.2], "RPBE": [-0.19, 0.08, 12.0, 12.1, 12.2], "log10_prefactor": 12.8}, {"step": "SiI2* + I* → SiI3*", "times": "2", "rev-vdW-DF2": [0.14, 0.3, 9.0, 9.5, 9.9], "r²SCAN+rVV10": [0.03, 0.21, 9.9, 10.3, 10.6], "optB88-vdW": [0.1, 0.27, 9.3, 9.8, 10.2], "RPBE": [-0.05, 0.13, 10.8, 11.0, 11.2], "log10_prefactor": 12.2}, {"step": "SiI3* + I* → SiI4*, with no saddle by assumption", "times": "2", "note": "Many starts of SiI4* fell apart as they relaxed on the learned potential PET-MAD, so the simulation lets it split and rejoin with no saddle, beside any path that has one. DFT didn't test that.", "reaction_energy_eV": {"rev-vdW-DF2": 0.56, "r²SCAN+rVV10": 0.56, "optB88-vdW": 0.56, "RPBE": 0.63}}, {"step": "SiI4* → SiI4(g)", "times": "2", "rev-vdW-DF2": [2.56, 2.56, -9.3, -4.7, -1.6], "r²SCAN+rVV10": [2.46, 2.46, -8.3, -3.9, -0.9], "optB88-vdW": [2.56, 2.56, -9.3, -4.8, -1.6], "RPBE": [0.92, 0.92, 8.1, 9.7, 10.7], "log10_prefactor": 17.7}, {"step": "SiH* → Si* + H*", "times": "2", "rev-vdW-DF2": [0.02, 0.29, 10.3, 10.8, 11.1], "r²SCAN+rVV10": [0.04, 0.39, 9.2, 9.9, 10.3], "optB88-vdW": [0.14, 0.35, 9.6, 10.2, 10.6], "RPBE": [0.16, 0.37, 9.5, 10.1, 10.5], "log10_prefactor": 13.3}, {"step": "2 H* → H2*", "times": "4", "values": "as above"}, {"step": "H2* → H2(g)", "times": "4", "values": "as above"}]}]}, "competing_reactions": {"fastest_steps_of_each_reactant_and_ligand": {"Mo((CH3)3CN)2(N(CH3)2)2*": [{"step": "Mo((CH3)3CN)2(N(CH3)2)2* → Mo((CH3)3CN)2(CH3NCH2)(N(CH3)2)* + H*", "rev-vdW-DF2": [0.41, 0.92, 4.3, 5.9, 6.9], "r²SCAN+rVV10": [0.53, 1.04, 3.0, 4.7, 6.0], "optB88-vdW": [0.48, 0.99, 3.5, 5.2, 6.4], "RPBE": [0.16, 0.63, 7.3, 8.3, 9.1], "log10_prefactor": 13.9}, {"step": "Mo((CH3)3CN)2(N(CH3)2)2* → Mo((CH3)3CN)2(N(CH3)2)* + N(CH3)2*", "values": "as above"}, {"step": "Mo((CH3)3CN)2(N(CH3)2)2* + H* → Mo((CH3)3CN)2(N(CH3)2)* + HN(CH3)2*", "rev-vdW-DF2": [-0.86, 1.26, 1.4, 3.7, 5.3], "r²SCAN+rVV10": [-0.92, 1.41, -0.2, 2.4, 4.2], "optB88-vdW": [-0.86, 1.3, 1.0, 3.3, 5.0], "RPBE": [-1.69, 0.8, 6.3, 7.7, 8.8], "log10_prefactor": 14.8}, {"step": "Mo((CH3)3CN)2(N(CH3)2)2* → Mo((CH3)3CN)2(N(CH3)2)2(g)", "rev-vdW-DF2": [3.22, 3.22, -9.7, -3.8, 0.3], "r²SCAN+rVV10": [3.54, 3.54, -13.0, -6.6, -2.1], "optB88-vdW": [3.31, 3.31, -10.6, -4.6, -0.4], "RPBE": [-0.46, 0.0, 13.0, 13.1, 13.1], "log10_prefactor": 24.5}], "SiH2I2*": [{"step": "SiH2I2* → SiHI2* + H*, with no saddle by assumption", "values": "as above"}, {"step": "SiH2I2* → SiHI2* + H*", "rev-vdW-DF2": [-0.21, 0.1, 12.4, 12.6, 12.7], "r²SCAN+rVV10": [-0.08, 0.14, 12.0, 12.2, 12.4], "optB88-vdW": [-0.24, 0.1, 12.4, 12.6, 12.7], "RPBE": [0.09, 0.1, 12.1, 12.4, 12.6], "log10_prefactor": 13.5}, {"step": "SiH2I2* → SiH2I* + I*", "rev-vdW-DF2": [-0.24, 0.15, 11.1, 11.3, 11.5], "r²SCAN+rVV10": [-0.08, 0.14, 11.2, 11.4, 11.6], "optB88-vdW": [-0.37, 0.16, 10.9, 11.2, 11.4], "RPBE": [-0.06, 0.19, 10.6, 11.0, 11.2], "log10_prefactor": 12.6}, {"step": "SiH2I2* → SiH2I2(g)", "rev-vdW-DF2": [1.87, 1.87, -2.1, 1.3, 3.6], "r²SCAN+rVV10": [1.96, 1.96, -3.1, 0.4, 2.9], "optB88-vdW": [1.75, 1.75, -0.8, 2.4, 4.5], "RPBE": [0.91, 0.91, 8.2, 9.8, 10.8], "log10_prefactor": 17.7}], "(CH3)3CN*": [{"step": "(CH3)3CN* → CH3C(CH2)(CH3)N* + H*", "rev-vdW-DF2": [0.27, 1.34, -0.4, 1.8, 3.4], "r²SCAN+rVV10": [0.25, 1.39, -1.0, 1.4, 3.0], "optB88-vdW": [0.37, 1.42, -1.3, 1.1, 2.8], "RPBE": [0.46, 1.47, -1.8, 0.7, 2.4], "log10_prefactor": 13.6}], "N(CH3)2*": [{"step": "N(CH3)2* → CH3NCH2* + H*", "values": "as above"}]}, "the_precursor_alone": {"about": "One dose and purge of the precursor on the clean face at 400 °C, in rev-vdW-DF2's simulation.", "gases_given_off_less_taken_up_per_nm2": {"H2(g)": 290, "CH3C(CH2)CH3(g)": 190, "HCN(g)": 140, "CH3NCH2(g)": 120, "Mo((CH3)3CN)2(N(CH3)2)2(g)": -94, "N2(g)": 59, "CH3CCH(g)": 0.0078}, "left_on_each_nm2": {"C2*": 1.5, "N*": 0.71, "C*": 0.075}, "one_of_its_routes": "Mo((CH3)3CN)2(N(CH3)2)2(g) → Mo(s) + 2 CH3C(CH2)CH3(g) + 2 CH3NCH2(g) + 2 H2(g) + N2(g)", "steps": [{"step": "Mo((CH3)3CN)2(N(CH3)2)2(g) → Mo((CH3)3CN)2(N(CH3)2)2*", "values": "as above"}, {"step": "Mo((CH3)3CN)2(N(CH3)2)2* → Mo((CH3)3CN)2(CH3NCH2)(N(CH3)2)* + H*", "values": "as above"}, {"step": "Mo((CH3)3CN)2(CH3NCH2)(N(CH3)2)* → Mo((CH3)3CN)2(N(CH3)2)* + CH3NCH2*", "rev-vdW-DF2": [-0.69, 0.36, 9.4, 10.1, 10.5], "r²SCAN+rVV10": [-0.8, 0.38, 9.2, 9.9, 10.4], "optB88-vdW": [-0.61, 0.37, 9.4, 10.0, 10.5], "RPBE": [-0.89, 0.3, 10.1, 10.7, 11.0], "log10_prefactor": 13.3}, {"step": "Mo((CH3)3CN)2(N(CH3)2)* → Mo((CH3)3CN)2* + N(CH3)2*", "values": "as above"}, {"step": "Mo((CH3)3CN)2* → Mo(CH3C(CH2)(CH3)N)((CH3)3CN)* + H*", "values": "as above"}, {"step": "Mo(CH3C(CH2)(CH3)N)((CH3)3CN)* → Mo((CH3)3CN)* + CH3C(CH2)(CH3)N*", "values": "as above"}, {"step": "Mo((CH3)3CN)* → Mo(CH3C(CH2)(CH3)N)* + H*", "values": "as above"}, {"step": "Mo(CH3C(CH2)(CH3)N)* → Mo* + CH3C(CH2)(CH3)N*", "values": "as above"}, {"step": "CH3C(CH2)(CH3)N* → CH3C(CH2)CH3* + N*", "times": "2", "values": "as above"}, {"step": "CH3C(CH2)CH3* → CH3C(CH2)CH3(g)", "times": "2", "values": "as above"}, {"step": "N(CH3)2* → CH3NCH2* + H*", "values": "as above"}, {"step": "CH3NCH2* → CH3NCH2(g)", "times": "2", "values": "as above"}, {"step": "2 H* → H2*", "times": "2", "values": "as above"}, {"step": "H2* → H2(g)", "times": "2", "values": "as above"}, {"step": "2 N* → N2*", "values": "as above"}, {"step": "N2* → N2(g)", "values": "as above"}, {"step": "Mo* → Mo(s)", "values": "as above"}]}, "by_thermodynamics": {"about": "Each reactant's most favourable overall reaction by itself or with the film, whatever its rate, among the calculated solids and this network's gases, by rev-vdW-DF2's free energy at 300 °C.", "Mo((CH3)3CN)2(N(CH3)2)2": {"reaction": "27/2 Mo3Si(s) + Mo((CH3)3CN)2(N(CH3)2)2(g) → 7/2 Mo5Si3(s) + Si3N4(s) + 12 Mo2C(s) + 15 H2(g)", "electronic energy, and free energy at 200, 300 and 400 °C with each gas at 1 bar, in eV": {"rev-vdW-DF2": [-3.85, -14.81, -16.38, -17.98], "r²SCAN+rVV10": [-1.85, -12.81, -14.37, -15.98], "optB88-vdW": [-4.35, -15.3, -16.87, -18.48], "RPBE": [0.75, -10.21, -11.78, -13.39]}, "agreement": "The functionals agree on the sign at 300 °C, where they differ by up to 5.09 eV, or 34% of its mean size."}, "SiH2I2": {"reaction": "2 Mo3Si(s) + SiH2I2(g) → Mo5Si3(s) + MoI2(s) + H2(g)", "electronic energy, and free energy at 200, 300 and 400 °C with each gas at 1 bar, in eV": {"rev-vdW-DF2": [-1.28, -0.95, -0.88, -0.82], "r²SCAN+rVV10": [-1.36, -1.03, -0.96, -0.9], "optB88-vdW": [-1.31, -0.98, -0.91], "RPBE": [-0.46, -0.13, -0.06, 0.0]}}}, "decomposition_in_the_gas": {"method": "Single points in Gaussian bases in our DFT code, on PBE0-D3(BJ) structures, for the single steps that a search with the learned potential OrbMol-v2 found likeliest. Saddles have transition-state theory's rates, and bonds that break without one a ceiling, from rejoining at every collision. The rates are for 10 Pa of the vapour in 100 Pa of N2, and are forward ones alone, so less is lost where the products rejoin. Surfaces, chains and routes of several steps aren't counted, and can be far faster. Against 5 measured rates of silanes' and aluminium alkyls' eliminations at high pressure, the rates were off by a mean factor of 18.1 in ωB97M-V, 19.8 in PBE0-D3(BJ) and 86.0 in r²SCAN-D4. As free-energy barriers, in ωB97M-V, 8 differences between them of over 0.2 eV (0.68 on average) were 29% off, and 100% had the right sign. So ωB97M-V missed our pass mark (tenfold, with differences under 50% off and 85% right in sign). No transition metal's rate was checked, nor the slowing at low pressure. These rates aren't in the simulation.", "Mo((CH3)3CN)2(N(CH3)2)2": {"fastest_at_400_°C": "Mo((CH3)3CN)2(N(CH3)2)2 → Mo(CH3C(CH3)N)((CH3)3CN)(N(CH3)2)2 + CH3", "log10 of a ceiling on the calculated channels' forward rate per second at 200, 300 and 400 °C": {"ωB97M-V": [-6.4, -2.9, 0.1], "PBE0-D3(BJ)": [-5.2, -2.0, 0.5], "r²SCAN-D4": [-5.2, -1.6, 1.5], "ωB97M(2)": [-6.3, -3.0, -0.6]}}, "SiH2I2": {"fastest_at_400_°C": "SiH2I2 → SiHI + HI", "log10 of the calculated channels' forward rate per second at 200, 300 and 400 °C": {"ωB97M-V": [-13.2, -8.7, -5.7], "PBE0-D3(BJ)": [-14.2, -9.5, -6.2], "r²SCAN-D4": [-14.1, -9.3, -6.1], "ωB97M(2)": [-13.8, -9.3, -6.1], "CCSD(T)": [-13.5, -9.0, -5.8]}}}}, "simulated_growth": {"about": "Simulated every 25 °C. Growth is the metal's atoms a nm² in the last cycle, and counts from 0.15. It's unlimited, as in chemical vapour deposition, if it's over 30 or if a dose of the precursor by itself still deposits over a quarter as much after 200 to 1,900 s of it, on the shared steps, which lack any traps or routes that this cycle's add. That deposit may then still be changing, by tenfold or more. What one reactant deposits otherwise is named at about that share, and etching is a net loss of the metal. Such rates assume an endless supply of gas. Self-limited growth needn't be saturated, since the cycle may clear the residues that stop a reactant by itself. A window is where growth is self-limited, the metal's share of the deposit is within 9 at.% of the film's, the precursor doesn't go on depositing with its residues, and no foreign solid is named. One is named only if it's favoured at the end of every dose (in unlimited growth, of the precursor's), among the elements and the incomplete set of compounds, nearly all binary, that were calculated. The face also has to hold over one atom a nm² of each of its foreign elements, even if only in whole ligands, so a solid may be favoured within a window too. Of several, the one that gains most for each of its atoms is named, though another may be more stable. Wherever growth passed those tests as self-limited, up to five cycles were also run with the precursor's dose 100 times as long, and likewise with that of any co-reactant with Al or Zn. The precursor's part of a deposit is its metal, and that co-reactant's is all the rest. Unless that part was then under 4.5 atoms a nm², or under 7.5 times the usual growth, whole runs followed with the dose 10 and 100 times as long, and one that swings gives its mean. A rise from one length to the next is steep if each usual dose's length adds over 0.15 atoms a nm², and over a quarter of the usual growth. Growth doesn't count as self-limited where that part passes 45 atoms a nm² (80 for the precursor on a metal, with a co-reactant of Si or B, or with one of Al or Zn where the precursor alone deposits under 0.15) with or after a steep rise, even if it then levels off. Where the hundredfold dose gave under 45, but over 13.5 and over 22.5 times the usual growth, a dose 1,000 times as long was run too, which counts only if its own rise is steep. All those runs start from the clean face, which a longer dose can poison sooner, so a rise can be missed. The amounts are given up to 400 °C, and not for the further runs. All four functionals put every checked deposition from a halide, a carbonyl or RuO4 too far uphill, by about half of its enthalpy's mean size, so a lack of growth, or etching, may be false even where they agree.", "doubt": "Any metal from the precursor by itself grows at this compound face's rates, though it would soon cover the face, so such growth may be false. The precursor's carbon has no sink in the model's main runs, so any that stays shuts the face, and limits the growth by assumption. A lack of deposition by the precursor alone, or a window's upper end, is therefore no sign that it's stable. In the other limit, if its carbon can also become graphite with no barrier, which may be too easy, the precursor alone first goes on depositing at 250 °C in rev-vdW-DF2. Only bare C atoms and chains become graphite, so any other fragments can jam the face, and delay that by over 100 K. Growth counts as self-limited at 375 °C in r²SCAN+rVV10, though it's unlimited at a lower temperature. Only thresholds tell the two apart, so it may still rise in step with the dose. Near or below the simulated amounts of N*, DFT's layers rebuild the face or react, so their saturation is unsure, and a real face may go on reacting.", "rev-vdW-DF2": {"outcomes": {"50 to 225 °C": "no growth of Mo3Si, with solid Si3N4 favoured", "250 °C": "self-limited growth, off the film's composition, with solid Si3N4 favoured", "275 °C": "self-limited growth, off the film's composition, with solid Si3N4 favoured; the precursor by itself deposits more if its residues can form MoN", "300 °C": "growth, off the film's composition, with solid Si3N4 favoured; the deposit rises steeply with a longer dose of Mo((CH3)3CN)2(N(CH3)2)2, to several layers; the precursor by itself deposits more if its residues can form MoN", "325 °C": "unlimited growth, off the film's composition, with solid Si3N4 favoured; the precursor by itself deposits more if its residues can form MoN", "350 to 425 °C": "unlimited growth, off the film's composition, with solid C favoured; the precursor by itself deposits more if its residues can form MoN", "450 to 650 °C": "unlimited growth, off the film's composition, with solid C favoured; the precursor by itself deposits more if its residues can form MoC"}, "°C": [100, 150, 200, 250, 300, 350, 400], "Mo in a cycle": [0, 0, 0.016, 0.36, 3.0, 7.5, 88], "Si in a cycle": [0, 0, 0.032, 0.73, 6.1, 15, 180], "Mo from the precursor alone, with no sink for its carbon": [0.03, 0, 0, 0.087, 0.64, 5.3, 88], "the same if its residues can form solids": [0.019, 0, 0, 0.0056, 1.9, 18, 150], "Mo from the precursor alone, if its residues can form solids, and its carbon graphite, with no barrier": [0.024, 0, 0, 0.22, 4.8, 51, 450], "atoms a nm² in a cycle with longer doses of Mo((CH3)3CN)2(N(CH3)2)2": {"275 °C": {"times as long": [1, 10, 100], "Mo": [1.6, 3.1, 20], "Si": [3.3, 6.2, 40]}, "300 °C": {"times as long": [1, 10, 100], "Mo": [3.0, 8.7, 86], "Si": [6.1, 17, 170]}}, "still_changing_in_the_last_cycle": "75 and 200 °C", "earlier_cycles_that_did_grow_where_the_last_doesn't,_if_ten_or_more": {"75 °C": 10, "225 °C": 25}, "C left in broken ligands by its first dose": [3.0, 4.0, 3.4, 5.2, 6.1, 5.1, 3.0], "at_225_°C_where_the_cycles_give_no_growth": {"left_on_each_nm2": {"N*": 18, "Si*": 15}, "most_limiting_step": "2 N* → N2*, in the dose and purge of SiH2I2. Its barrier on the bare face is 1.23 eV. Made ten times faster both ways, it raises the growth a few cycles later from 0.058 to 0.4, the most of 36 tried that pile up no residue. Over the last 20 of 200 more cycles the mean growth is 0.42 with that haste, and 0.057 without."}}, "r²SCAN+rVV10": {"outcomes": {"50 to 325 °C": "no growth of Mo3Si, with solid Si3N4 favoured", "350 °C": "unlimited growth, off the film's composition, with solid Si3N4 favoured; the precursor by itself deposits more if its residues can form MoN", "375 °C": "self-limited growth, off the film's composition, with solid Si3N4 favoured; the precursor by itself deposits more if its residues can form MoN", "400 to 425 °C": "unlimited growth, off the film's composition, with solid Si3N4 favoured; the precursor by itself deposits more if its residues can form MoN", "450 °C": "unlimited growth, off the film's composition, with solid C favoured; the precursor by itself deposits more if its residues can form MoN", "475 to 500 °C": "unlimited growth, off the film's composition, with solid Si3N4 favoured; the precursor by itself deposits more if its residues can form MoN", "525 to 550 °C": "unlimited growth, off the film's composition, with solid C favoured; the precursor by itself deposits more if its residues can form MoN", "575 to 650 °C": "unlimited growth, off the film's composition, with solid C favoured; the precursor by itself deposits more if its residues can form MoC"}, "°C": [100, 150, 200, 250, 300, 350, 400], "Mo in a cycle": [0.0097, 0, 0, 0, 0.049, 0.7, 3.3], "Si in a cycle": [0.019, 0, 0, 0, 0.098, 1.4, 6.7], "Mo from the precursor alone, with no sink for its carbon": [0.026, 0, 0, 0, 0, 0.18, 1.1], "the same if its residues can form solids": [0.027, 0, 0, 0, 0, 0.33, 2.8], "Mo from the precursor alone, if its residues can form solids, and its carbon graphite, with no barrier": [0.027, 0, 0, 0, 0, 0.4, 5.1], "atoms a nm² in a cycle with longer doses of Mo((CH3)3CN)2(N(CH3)2)2": {"375 °C": {"times as long": [1, 10, 100], "Mo": [2.0, 4.0, 28], "Si": [4.0, 8.1, 57]}}, "still_changing_in_the_last_cycle": "100 and 300 °C", "earlier_cycles_that_did_grow_where_the_last_doesn't,_if_ten_or_more": {"325 °C": 63}, "C left in broken ligands by its first dose": [6.0, 1.4, 1.2, 2.8, 4.7, 5.9, 6.3], "at_325_°C_where_the_cycles_give_no_growth": {"left_on_each_nm2": {"N*": 17, "Si*": 14, "C2*": 0.06}, "most_limiting_step": "2 N* → N2*, in the dose and purge of SiH2I2. Its barrier on the bare face is 1.28 eV. Made ten times faster both ways, it raises the growth a few cycles later from 0.15 to 0.91, the most of 38 tried that pile up no residue. Over the last 20 of 200 more cycles the mean growth is 0.87 with that haste, and 0.15 without."}}, "optB88-vdW": {"outcomes": {"50 to 250 °C": "no growth of Mo3Si, with solid Si3N4 favoured", "275 °C": "unlimited growth, off the film's composition, with solid Si3N4 favoured", "300 to 500 °C": "unlimited growth, off the film's composition, with solid Si3N4 favoured; the precursor by itself deposits more if its residues can form MoN", "525 to 575 °C": "unlimited growth, off the film's composition, with solid C favoured; the precursor by itself deposits more if its residues can form MoN", "600 to 650 °C": "unlimited growth, off the film's composition, with solid C favoured"}, "°C": [100, 150, 200, 250, 300, 350, 400], "Mo in a cycle": [0, 0, 0, 0.027, 0.75, 5.6, 23], "Si in a cycle": [0, 0, 0, 0.054, 1.5, 11, 46], "Mo from the precursor alone, with no sink for its carbon": [0.022, 0, 0, 0.0095, 0.26, 2.7, 22], "the same if its residues can form solids": [0.019, 0, 0, 0, 0.51, 5.6, 41], "Mo from the precursor alone, if its residues can form solids, and its carbon graphite, with no barrier": [0.026, 0, 0, 0.021, 0.53, 8.1, 57], "earlier_cycles_that_did_grow_where_the_last_doesn't,_if_ten_or_more": {"100 °C": 12}, "C left in broken ligands by its first dose": [0.86, 2.9, 0.43, 1.2, 2.9, 3.9, 1.0], "at_250_°C_where_the_cycles_give_no_growth": {"left_on_each_nm2": {"N*": 18, "Si*": 15}, "most_limiting_step": "2 N* → N2*, in the dose and purge of SiH2I2. Its barrier on the bare face is 1.29 eV. Made ten times faster both ways, it raises the growth a few cycles later from 0.027 to 0.23, the most of 33 tried that pile up no residue. Over the last 20 of 200 more cycles the mean growth is 0.23 with that haste, and 0.027 without."}}, "RPBE": {"outcomes": {"50 to 650 °C": "no growth of Mo3Si"}, "°C": [100, 150, 200, 250, 300, 350, 400], "Mo in a cycle": [0, 0, 0, 0, 0, 0, 0], "Si in a cycle": [0, 0, 0, 0, 0, 0, 0], "Mo from the precursor alone, with no sink for its carbon": [0, 0, 0, 0, 0, 0, 0], "Mo from the precursor alone, if its residues can form solids, and its carbon graphite, with no barrier": [0, 0, 0, 0, 0, 0, 0], "C left in broken ligands by its first dose": [0, 0, 0, 0, 0, 0, 0], "at_400_°C_where_the_cycles_give_no_growth": {"left_on_each_nm2": {"Si*": 9.2}}}, "rev-vdW-DF2, if every adsorbate crowds every other": {"50 to 225 °C": "no growth of Mo3Si, with solid Si3N4 favoured", "250 to 500 °C": "no growth of Mo3Si; the precursor by itself deposits more if its residues can form MoN", "525 to 600 °C": "no growth of Mo3Si; the precursor by itself deposits more if its residues can form MoC", "625 to 650 °C": "no growth of Mo3Si"}, "rev-vdW-DF2, if a metal atom can join or leave the film with one halogen, as at a kink": {"50 to 225 °C": "no growth of Mo3Si, with solid Si3N4 favoured", "250 °C": "self-limited growth, off the film's composition, with solid Si3N4 favoured", "275 °C": "self-limited growth, off the film's composition, with solid Si3N4 favoured; the precursor by itself deposits more if its residues can form MoN", "300 °C": "growth, off the film's composition, with solid Si3N4 favoured; the deposit rises steeply with a longer dose of Mo((CH3)3CN)2(N(CH3)2)2, to several layers; the precursor by itself deposits more if its residues can form MoN", "325 °C": "unlimited growth, off the film's composition, with solid Si3N4 favoured; the precursor by itself deposits more if its residues can form MoN", "350 to 425 °C": "unlimited growth, off the film's composition, with solid C favoured; the precursor by itself deposits more if its residues can form MoN", "450 to 650 °C": "unlimited growth, off the film's composition, with solid C favoured; the precursor by itself deposits more if its residues can form MoC"}}, "one_simulated_cycle": {"about": "Cycle 70 of rev-vdW-DF2's simulation at 275 °C, on each nm². Only the largest amounts are given.", "doses": [{"dose": "Mo((CH3)3CN)2(N(CH3)2)2", "gases_given_off_less_taken_up": {"H2(g)": 6.0, "CH3C(CH2)CH3(g)": 3.3, "CH3NCH2(g)": 1.9, "Mo((CH3)3CN)2(N(CH3)2)2(g)": -1.6, "HCN(g)": 1.4, "N2(g)": 0.42}, "left_after_its_purge": {"N*": 14, "Si*": 12, "C2*": 1.0}, "change_in_solids": {"MoSi2(s)": 1.6}}, {"dose": "SiH2I2", "gases_given_off_less_taken_up": {"SiH2I2(g)": -670, "H2(g)": 670, "SiI2(g)": 660, "SiI4(g)": 3.2, "HCN(g)": 1.4, "N2(g)": 0.53, "I2(g)": 0.04}, "left_after_its_purge": {"Si*": 15, "N*": 12, "C2*": 0.33}, "change_in_solids": {}}]}, "simulated_window_up_to_400_°C": {"rev-vdW-DF2": "none", "r²SCAN+rVV10": "none", "optB88-vdW": "none", "RPBE": "none", "agreement": "No functional has one.", "rev-vdW-DF2, if every adsorbate crowds every other": "none", "rev-vdW-DF2, if a metal atom can join or leave the film with one halogen, as at a kink": "none", "self-limited growth, without the window's other conditions": {"rev-vdW-DF2": "250 to 275 °C", "r²SCAN+rVV10": "375 °C", "optB88-vdW": "none", "RPBE": "none"}}}